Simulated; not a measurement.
{"material": "amorphous Hf₆₇Si₂₇Al₆ oxide", "nominal_atomic_percent": {"Al": 2.02, "Hf": 22.56, "O": 66.33, "Si": 9.09}, "how_its_cells_were_made": "The learned potential PET-MAD-S 1.6 cooled 6 melts of about 99 atoms (starting temperature 4100 to 4400 K) at 91 to 98 K/ps, with its pressure corrected to DFT's, to 45% of their starting temperature, and then to 300 K in a few ps. VASP, in r²SCAN+rVV10 without spin, then relaxed each glass's atoms and volume at 0 K. Springs kept the hot anions from pairing. So fast a quench leaves more disorder than a real glass has, and the composition may really crystallise or unmix.", "cell": "Number 1 of 6. One cell's values scatter about the glass's.", "atoms_in_the_cell": {"Al": 2, "Hf": 23, "O": 67, "Si": 9}, "structure": {"method": "A learned potential's quench, last relaxed in r²SCAN+rVV10 by our DFT code.", "cubic_cell_side_angstrom": 10.772, "positions_angstrom": {"Al": [[2.18, 1.14, 8.63], [4.79, 1.51, 4.41]], "Hf": [[9.31, 10.73, 4.71], [5.67, 8.97, 9.09], [4.48, 6.74, 3.11], [9.34, 4.46, 9.52], [3.12, 9.28, 1.04], [2.44, 2.16, 2.1], [2.31, 0.7, 5.75], [6.46, 4.13, 4.04], [5.45, 1.8, 7.86], [5.61, 4.32, 0.82], [1.04, 5.43, 4.08], [3.77, 4.74, 5.89], [5.01, 1.18, 0.11], [3.01, 8.65, 7.19], [8.41, 10.16, 9.54], [6.36, 4.72, 8.62], [0.35, 7.28, 9.53], [1.28, 9.03, 3.92], [10.63, 9.51, 1.19], [3.39, 6.17, 8.88], [5.9, 7.38, 6.25], [9.88, 3.18, 2.35], [0.87, 4.0, 7.23]], "O": [[9.27, 1.66, 5.83], [10.37, 7.67, 1.78], [9.19, 0.58, 8.25], [8.85, 1.49, 2.99], [2.08, 3.64, 0.78], [7.73, 8.91, 7.94], [0.93, 1.34, 9.77], [5.02, 10.67, 3.6], [1.35, 5.77, 2.15], [7.39, 2.43, 7.61], [9.55, 5.19, 2.54], [2.29, 10.44, 7.69], [9.92, 3.02, 8.05], [0.72, 3.4, 3.34], [2.99, 1.54, 3.97], [4.73, 9.92, 10.67], [10.06, 9.71, 3.15], [7.84, 6.96, 1.51], [6.73, 0.97, 1.23], [7.11, 8.76, 10.56], [6.47, 1.98, 3.86], [0.66, 7.31, 4.54], [6.07, 6.7, 8.17], [4.84, 5.26, 9.94], [7.46, 3.39, 2.11], [8.13, 7.01, 6.1], [8.0, 4.51, 5.18], [9.8, 3.02, 0.18], [0.26, 5.19, 8.78], [5.61, 8.17, 4.29], [3.07, 5.84, 4.23], [7.04, 9.3, 2.41], [2.72, 4.64, 7.79], [3.03, 8.16, 2.76], [0.48, 1.62, 1.59], [2.09, 6.1, 10.43], [1.87, 4.15, 5.5], [10.34, 5.15, 5.98], [2.71, 9.43, 5.34], [4.49, 1.16, 6.18], [8.27, 5.05, 7.78], [0.68, 0.12, 4.88], [7.46, 4.7, 10.32], [9.82, 8.84, 10.09], [9.89, 7.38, 7.95], [9.62, 9.28, 6.07], [5.07, 9.07, 7.08], [9.83, 6.0, 0.0], [3.92, 6.74, 6.73], [3.85, 5.42, 1.52], [1.56, 10.02, 2.15], [5.99, 5.36, 2.57], [4.67, 3.39, 4.64], [1.75, 7.39, 8.09], [5.23, 7.74, 1.37], [4.56, 2.74, 1.53], [1.5, 8.75, 10.74], [9.53, 0.38, 0.25], [5.15, 3.81, 7.3], [3.19, 0.66, 1.01], [3.84, 1.42, 9.08], [5.55, 5.74, 5.09], [5.78, 2.84, 9.85], [6.35, 0.2, 9.03], [3.87, 8.13, 9.15], [1.69, 2.07, 7.18], [7.37, 10.15, 4.81]], "Si": [[10.62, 1.59, 0.09], [8.93, 8.23, 7.03], [2.31, 5.22, 1.02], [6.23, 9.64, 3.79], [9.37, 6.45, 1.53], [8.77, 5.43, 6.25], [6.79, 8.18, 1.28], [8.91, 1.9, 7.36], [7.32, 1.78, 2.47]]}}, "density": {"method": "The volume that VASP's r²SCAN+rVV10 gave after the learned potential's quench.", "known_error": "It was 4% from the measured density (root mean square) in 45 oxide glasses and dense films.", "g_per_cm3": 7.29}, "thermal_conductivity": {"method": "Calculated by the harmonic theory of Allen and Feldman, in r²SCAN+rVV10 without spin, by our plane-wave PAW DFT code. That relaxed the cell's atoms again at its volume, to 0.003 eV/Å, and found its force constants by perturbation theory, at 500 eV and Γ. They were interpolated to 4×4×4 wavevectors, with the long-ranged forces of the Born charges. A mode's diffusivity sums its couplings to the others by the heat flux, and we gave that sum's delta function a Gaussian's standard deviation of 1.2 meV, which is four spacings of the lower half of the modes. The modes have Bose–Einstein statistics, and the structure is frozen at every temperature. Anharmonicity, the long free paths of sound waves, any electrons' heat and a film's interfaces are left out.", "known_error": "It usually reads low, and it failed its check on films. For about 55 bulk oxide glasses at room temperature, it gave a median 0.8 of the measured value, and 0.65 to 1.1 for eight in ten. About a quarter of those were measured as diffusivities, which we multiplied by our own heat capacities. For 19 oxide and nitride films the median was 0.8 too, but that range was 0.5 to 1.6, and it predicted the changes between one laboratory's films no better than assuming none. In–Zn and In–Ga–Zn oxides read 0.45 to 0.75, and no oxide of Hf or Zr could be checked. Other temperatures are nearly unchecked, and the cold values can be much lower still, as Si₃N₄'s was at 100 K.", "cautions": ["Some of these results are doubtful; see the notes after them."], "at_300_k_w_per_m_k": 0.741, "along_x_y_and_z_at_300_k_w_per_m_k": [0.769, 0.771, 0.682], "by_temperature_w_per_m_k": {"100 K": 0.369, "150 K": 0.505, "200 K": 0.608, "250 K": 0.684, "300 K": 0.741, "400 K": 0.814, "500 K": 0.856, "600 K": 0.883}, "notes_on_the_results": {"cautions": ["In this cell, some interpolated modes away from Γ are imaginary, and are left out."]}}, "dielectric_response": {"method": "Perturbation theory in r²SCAN+rVV10 by our DFT code, on a shifted 2×2×2 mesh, with the ions' part from the harmonic modes at Γ. One soft mode can dominate that part in a cell.", "known_error": "These weren't themselves checked against measurements. In 356 oxide cells both constants were a median 2% above those of a method in VASP, whose static constant erred by about 25% against measured oxides. That one was 1.6 to 1.8 times too high for five of nine films with much La or Zr, and only 0.4 to 0.6 of the four highest measured constants, those of Nb₂O₅, SrTa₂O₆, LaLuO₃ and a bismuth borate.", "electronic_dielectric_constant": 3.71, "static_dielectric_constant": 15.0, "mean_born_charges_e": {"Al": 3.0, "Hf": 4.83, "O": -2.23, "Si": 3.57}}, "run_times": ["r²SCAN+rVV10 relaxation, perturbation theory with a field and Allen–Feldman sums in our DFT code (101 atoms): 742 s on 16 vCPUs (AMD EPYC)."]}